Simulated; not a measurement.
{"formula": "AgCrF6", "space_group": "P-1", "property": "infrared spectrum", "method": {"name": "r²SCAN+U (U = 1 eV on Cr), from the harmonic vibrations at Γ and the Born charges, with those charges from Berry phases, and with the electronic permittivity in HSE06", "program": "dft", "known_error": "In our tests of r²SCAN on 200 measured infrared and Raman lines of 41 crystals, half of the frequencies were within 1.6% and nine in ten within 7%, soft ones worst, but no intensity was compared with a measurement; none of those tests was on a magnet."}, "notes": ["In our tests HSE06's electronic permittivity was 5% below the measured one in MnO, and 7 to 25% below PBEsol+U's in four oxides.", "By symmetry, the optical modes are 9Ag, seen in Raman spectra alone; and 12Au, seen in infrared spectra alone.", "Only a few kinds of bond are examined in naming a mode's motion, so it may also stretch others.", "The lines are at their harmonic, transverse frequencies. Stability away from Γ wasn't calculated. Intensities are areas, averaged over directions and for a mole of the formula as it's written. A relative one has the largest as 100, and is null where symmetry forbids the line. Only the main shares of the kinetic energy are given.", "The remaining notes are on the crystal's structure and ground state.", "r²SCAN+U can choose the wrong magnetic order, or give one to a crystal that really has none."], "caution": "The crystal's structure or ground state is in some doubt; see the notes after the results.", "structure": {"cell": {"a": 4.903, "b": 5.095, "c": 5.399, "alpha": 64.86, "beta": 88.52, "gamma": 60.37}, "sites": [["Ag", "1a", 0, 0, 0], ["Cr", "1f", 0.5, 0, 0.5], ["F", "2i", 0.1278, 0.1432, 0.2808], ["F", "2i", 0.2645, 0.1644, 0.7346], ["F", "2i", 0.4522, 0.4058, 0.287]], "relaxed_in": "r²SCAN+U (U = 1 eV on Cr)", "starting_structure": "a calculated one, made by putting other elements into a structure from the Materials Project or the Crystallography Open Database and relaxing it with the learned potential PET-OMat"}, "values": {"infrared_active_lines": 12, "strongest_line_cm-1": 543, "its_intensity_km_per_mol": 1102, "total_intensity_km_per_mol": 3196, "highest_polar_longitudinal_frequency_cm-1": 746, "lines": [{"frequency_cm-1": 112, "symmetry": "Ag", "relative_intensity": null, "raman_active": true, "kinetic_energy": "F 100%", "motion": "turns CrF₆ groups"}, {"frequency_cm-1": 119, "symmetry": "Au", "relative_intensity": 3, "raman_active": false, "kinetic_energy": "Ag 54%, F 35%"}, {"frequency_cm-1": 128, "symmetry": "Ag", "relative_intensity": null, "raman_active": true, "kinetic_energy": "F 100%", "motion": "turns CrF₆ groups"}, {"frequency_cm-1": 147, "symmetry": "Au", "relative_intensity": 13, "raman_active": false, "kinetic_energy": "F 62%, Ag 35%"}, {"frequency_cm-1": 164, "symmetry": "Au", "relative_intensity": 8, "raman_active": false, "kinetic_energy": "F 60%, Ag 36%"}, {"frequency_cm-1": 188, "symmetry": "Au", "relative_intensity": 2, "raman_active": false, "kinetic_energy": "F 86%", "motion": "bends CrF₆ groups"}, {"frequency_cm-1": 198, "symmetry": "Ag", "relative_intensity": null, "raman_active": true, "kinetic_energy": "F 100%", "motion": "turns CrF₆ groups"}, {"frequency_cm-1": 227, "symmetry": "Au", "relative_intensity": 2, "raman_active": false, "kinetic_energy": "F 74%, Cr 16%", "motion": "bends CrF₆ groups"}, {"frequency_cm-1": 266, "symmetry": "Au", "relative_intensity": 8, "raman_active": false, "kinetic_energy": "F 69%, Cr 26%", "motion": "bends CrF₆ groups"}, {"frequency_cm-1": 292, "symmetry": "Ag", "relative_intensity": null, "raman_active": true, "kinetic_energy": "F 100%", "motion": "bends CrF₆ groups"}, {"frequency_cm-1": 311, "symmetry": "Au", "relative_intensity": 1, "raman_active": false, "kinetic_energy": "F 63%, Cr 30%", "motion": "bends CrF₆ groups"}, {"frequency_cm-1": 315, "symmetry": "Ag", "relative_intensity": null, "raman_active": true, "kinetic_energy": "F 100%", "motion": "bends CrF₆ groups"}, {"frequency_cm-1": 325, "symmetry": "Ag", "relative_intensity": null, "raman_active": true, "kinetic_energy": "F 100%", "motion": "bends CrF₆ groups"}, {"frequency_cm-1": 362, "symmetry": "Au", "relative_intensity": 4, "raman_active": false, "kinetic_energy": "F 72%, Cr 18%", "motion": "bends CrF₆ groups"}, {"frequency_cm-1": 411, "symmetry": "Au", "relative_intensity": 4, "raman_active": false, "kinetic_energy": "F 70%, Cr 17%", "motion": "bends CrF₆ groups"}, {"frequency_cm-1": 445, "symmetry": "Ag", "relative_intensity": null, "raman_active": true, "kinetic_energy": "F 100%", "motion": "stretches Cr–F antisymmetrically"}, {"frequency_cm-1": 489, "symmetry": "Ag", "relative_intensity": null, "raman_active": true, "kinetic_energy": "F 100%", "motion": "stretches Cr–F antisymmetrically"}, {"frequency_cm-1": 518, "symmetry": "Au", "relative_intensity": 71, "raman_active": false, "kinetic_energy": "F 62%, Cr 38%", "motion": "stretches Cr–F antisymmetrically"}, {"frequency_cm-1": 543, "symmetry": "Au", "relative_intensity": 100, "raman_active": false, "kinetic_energy": "F 66%, Cr 34%", "motion": "stretches Cr–F antisymmetrically"}, {"frequency_cm-1": 591, "symmetry": "Ag", "relative_intensity": null, "raman_active": true, "kinetic_energy": "F 100%", "motion": "stretches Cr–F"}, {"frequency_cm-1": 640, "symmetry": "Au", "relative_intensity": 74, "raman_active": false, "kinetic_energy": "F 56%, Cr 44%", "motion": "stretches Cr–F antisymmetrically"}]}, "ground_state": {"method": "r²SCAN+U", "program": "dft", "energy_above_hull_meV_per_atom": 0, "magnetic_order": "ferrimagnetic"}, "notes_on_the_results": {"notes": ["The Born charges, as means over directions and each element's atoms, are 2.54 for Ag, 4.20 for Cr and −1.12 for F. A line's dipole needn't follow from the mean Born charges, since their principal values run from 1.63 to 3.15 for Ag, from 3.27 to 5.21 for Cr and from −2.64 to −0.40 for F.", "The remaining notes are on the crystal's structure and ground state.", "The crystal has moments on Ag, which has no U, and in our tests on such compounds the gap in r²SCAN+U was typically a third of HSE06's."]}, "run_times": {"this_property": ["r²SCAN+U finite-difference Γ-point phonons with their ground state (8 atoms, 432 k-points, spin-polarised): 4.5 min on 16 vCPUs (AMD EPYC).", "r²SCAN+U single point with Berry-phase polarisation, 25 runs (8 atoms, 448 k-points, spin-polarised): 15 to 35 s each on 16 vCPUs (AMD EPYC), summing to 10 min.", "HSE06 single point (8 atoms, 100 k-points, spin-polarised): 3.9 min on 16 vCPUs (AMD EPYC).", "HSE06 DFPT permittivity and Born charges with their ground state (8 atoms, 100 k-points, further k-points of its own for the field's response, spin-polarised): 3.8 min on 32 vCPUs (AMD EPYC).", "Together these used 7.0 vCPU-hours."]}}